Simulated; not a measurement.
{"what": "The least recoil energy that knocks F off a surface, as in sputtering and in the ion step of plasma atomic layer etching", "surface": "fluorinated monoclinic HfO₂(-111), with 18.3 F per nm²", "kick": "It's given to the F atom, 25° from the outward normal, towards one azimuth that was drawn at random from those with no atom straight ahead.", "series": "Other records change the material, its ending, the modifier, its coverage, the kicked atoms or the angle.", "method": "Born–Oppenheimer molecular dynamics in plane-wave PAW DFT, with r²SCAN in VASP, a cutoff of 400 eV and no dipole correction. It has Γ alone, Gaussian smearing of 0.08 eV, whose free energy it follows, and the PAW files F, Hf_pv and O.", "search": "The kicked atoms are given one common velocity, and the rest start still, at 0 K. Velocity Verlet moves them on VASP's forces, with no thermostat and a time step that keeps each move under about 0.1 Å. As bonds stretch, the electrons are solved again from spin-polarised starts, and a lower state is taken. A trial near the threshold then goes back to about where that state became the lower. The energy that it still gains is added to the outward motion of the kicked atoms and their ligands. A trial ends once the leading atom has turned back, or has come clear, with whatever it carries, by 2.5 Å more than the covalent radii's sum and at least 4 Å, or by 0.8 Å less once it's over the whole slab and pulled by under 0.2 eV/Å. One that does neither in 1.6 ps or 700 steps, or that nears the slab's next image, counts as not leaving. One that is clear counts as leaving if it has energy to spare. That is its kinetic energy along the normal, less the binding that remains and the numerical drift of the total energy, of which a hot molecule, or one with atoms that weren't kicked, is charged only its rise's share. The binding comes from the slab and the fragment calculated apart, each neutral and as it stands. Kicks are tried until one that takes it off and one that doesn't lie within 6%. That assumes that a stronger kick never does less, which can fail where the atom runs into others or can take them with it. Where that seemed likely, a weaker kick was tried too.", "limits": "This is one site and one direction, and counts only the first flight. What leaves is taken to be neutral, and the electrons stay in their lowest state that was found. Their total spin is free to change, which a real flight may be too quick for, and would then cost more. There are no vibrations, which would spread the threshold, and no spin–orbit coupling, which would lower it for a heavy open-shell atom. It isn't the ion energy at which sputtering begins, since an ion passes on only part of its energy, and that has to be turned outwards.", "check_against_measurements": "Three thresholds in r²SCAN were checked against electron-beam damage. A threshold's largest part is the energy to free an atom, which was checked by 24 elements' cohesive energies, without zero-point or spin–orbit terms. In r²SCAN those are a mean of 0.36 eV (6%) off, and the differences between elements 0.51 eV (25%), of which 94% have the right sign. The three thresholds meet the marks that were set beforehand, and those differences miss theirs, of 20%. Neither check has a surface of this sort, so it's unchecked.", "slab": "Hf₃₆F₄₈O₄₈, over 131 Å². The slab was cut from the bulk crystal, with 3 trilayers, of which the lowest is held. Some of the top layer's O were each exchanged for two F, at places that were sought with the learned potential PET-MAD and ranked in r²SCAN+rVV10. That layer is an oxyfluoride, with about a quarter of the F below the surface. Its back has the same ending, which is held too. A search found a rearranged form of the unmodified surface that r²SCAN+rVV10 puts 1.99 eV a cell lower, which wasn't used. Its lattice is r²SCAN+rVV10's, from our DFT code. Its free atoms were relaxed in r²SCAN in VASP, to a largest force of 0.04 eV/Å.", "threshold_in_r²SCAN": {"eV": 7.94, "between_eV": [7.753, 8.179], "found": "where the spare energy vanishes, by interpolation", "the_F_leaves_just_above_it_as": "F", "ratio_to_the_frozen_removal_energy": 1.11}, "the_kicked_atoms": {"about": "In r²SCAN, before the kick. Bonds are judged by distance, up to 1.25 times the covalent radii's sum, but none is counted between a compound's cations, and only one for an H on a non-metal. Bader's charges scatter by about 0.1 e between like atoms.", "kicked_mass_Da": 19.0, "depth_of_the_F_under_the_highest_atom_Å": 0.0, "bonds_to_the_rest_Å": {"F–Hf": [1.88]}, "Bader_charges_e": {"the_kicked_F": -0.64, "mean_of_the_atoms_that_hold_it": {"Hf": 2.73}}, "the_slab's_gap_on_these_k_points_eV": 5.45}, "frozen_removal_energy": {"about": "The energy to take the kicked atoms far away with every atom frozen, theirs and the slab's, as single points on the r²SCAN structure. The slab and the free atoms are each neutral, and each the lowest that a few starting spins led to. The other methods start from r²SCAN's electronic states, and only rVV10 has long-range dispersion. Nothing relaxes, so it's more than a desorption energy.", "eV": {"r²SCAN": 7.15, "r²SCAN+rVV10": 7.22, "PBEsol": 7.45, "RPBE": 6.79, "HSE06": 6.9}, "the_methods": "agree that it costs energy", "spread_eV": 0.66, "spread_%_of_r²SCAN's": 9.3, "moments_in_r²SCAN_μB": {"free F": 1, "the slab that is left": 1.0}}, "trials_in_r²SCAN": [{"kick_eV": 7.753, "outcome": "F comes clear, but would fall back", "after_fs": 65, "steps_calculated": 38, "highest_rise_Å": 2.97, "kinetic_energy_along_the_normal_eV": 0.89, "binding_that_remains_eV": 0.98, "spare_eV": -0.15, "gained_by_changes_of_spin_state_eV": 0.01, "drift_of_the_total_energy_%_of_the_kick": 0.7}, {"kick_eV": 8.179, "outcome": "F leaves", "after_fs": 60, "steps_calculated": 38, "highest_rise_Å": 2.99, "kinetic_energy_along_the_normal_eV": 1.24, "binding_that_remains_eV": 0.99, "spare_eV": 0.19, "gained_by_changes_of_spin_state_eV": 0.01, "drift_of_the_total_energy_%_of_the_kick": 0.7}, {"kick_eV": 8.848, "outcome": "F leaves", "after_fs": 52, "steps_calculated": 37, "highest_rise_Å": 2.93, "kinetic_energy_along_the_normal_eV": 1.82, "binding_that_remains_eV": 1.04, "spare_eV": 0.69, "gained_by_changes_of_spin_state_eV": 0.01, "drift_of_the_total_energy_%_of_the_kick": 0.9}, {"kick_eV": 11.38, "outcome": "F leaves", "after_fs": 39, "steps_calculated": 36, "highest_rise_Å": 2.88, "kinetic_energy_along_the_normal_eV": 3.9, "binding_that_remains_eV": 1.12, "spare_eV": 2.72, "gained_by_changes_of_spin_state_eV": 0.03, "drift_of_the_total_energy_%_of_the_kick": 0.5}], "the_slowest_flight_that_left": {"about": "In r²SCAN, after the kick of 8.179 eV. The rise, the kinetic energy and the pull are along the normal, for the centre of mass of the kicked atoms with any ligands that hung on them, less any that have broken away. Their moment is that within the PAW spheres, which hold only part of it.", "columns": ["fs", "rise_Å", "kinetic_energy_eV", "the_cell's_potential_energy_eV", "pull_back_eV_per_Å", "moment_μB"], "rows": [[7.25, 0.56, 4.98, 2.06, 3.77, 0.0], [14.62, 1.04, 3.43, 3.83, 2.68, 0.0], [23.4, 1.51, 2.4, 5.01, 1.74, 0.0], [35.52, 2.06, 1.72, 5.83, 0.85, 0.32], [47.24, 2.53, 1.41, 6.16, 0.44, 0.4]], "hardest_pull_eV_per_Å": 3.89, "at_a_rise_of_Å": 0.4, "as_F_comes_clear": {"angle_from_the_normal_deg": 31, "kinetic_energy_of_its_sideways_motion_eV": 0.46, "kinetic_energy_of_the_slab_eV": 0.15, "largest_move_of_an_atom_of_the_slab_Å": 0.25}}, "least_energy_of_a_particle_that_could_give_the_kick": {"about": "By the kinematics of one elastic head-on collision, from the r²SCAN threshold. They hold only for one direct hit from behind the atom, as by an electron that has crossed a thin foil, and aren't thresholds for a plasma's ions.", "an_ion_eV": {"He": 13.8, "Ne": 7.95, "Ar": 9.09, "Kr": 13.2, "Xe": 18.0}, "an_electron_keV": 64.7}, "tests_of_the_method": {"The frozen removal energy in r²SCAN on a shifted 2×2 mesh": {"eV": 7.16, "difference_eV": 0.0, "difference_%": 0.0}}, "structure": {"about": "In Å, with atoms counted from 0.", "cell": [[11.87, 0.0, 0.0], [-4.945, 11.033, 0.0], [0.0, 0.0, 24.8]], "symbols": ["F", "F", "F", "F", "F", "F", "F", "F", "F", "F", "F", "F", "F", "F", "F", "F", "F", "F", "Hf", "Hf", "Hf", "O", "O", "O", "Hf", "Hf", "Hf", "Hf", "Hf", "Hf", "F", "F", "F", "Hf", "Hf", "Hf", "F", "F", "F", "O", "O", "O", "O", "O", "O", "O", "O", "O", "O", "O", "O", "O", "O", "O", "O", "O", "O", "Hf", "Hf", "Hf", "O", "O", "O", "Hf", "Hf", "Hf", "Hf", "Hf", "Hf", "O", "O", "O", "Hf", "Hf", "Hf", "O", "O", "O", "O", "O", "O", "O", "O", "O", "O", "O", "O", "O", "O", "O", "O", "O", "O", "F", "F", "F", "Hf", "Hf", "Hf", "F", "F", "F", "Hf", "Hf", "Hf", "Hf", "Hf", "Hf", "O", "O", "O", "Hf", "Hf", "Hf", "F", "F", "F", "F", "F", "F", "F", "F", "F", "F", "F", "F", "F", "F", "F", "F", "F", "F"], "positions": [[-1.868, 9.308, 2.0], [3.736, 5.632, 2.0], [9.338, 1.95, 2.002], [0.893, 5.012, 2.549], [6.496, 1.331, 2.55], [7.156, 8.689, 2.55], [2.478, 2.904, 2.79], [3.136, 10.257, 2.793], [8.741, 6.584, 2.793], [-0.059, 2.375, 2.91], [6.208, 6.051, 2.912], [0.603, 9.726, 2.913], [7.902, 3.656, 3.112], [2.297, 7.333, 3.113], [-3.308, 11.009, 3.113], [10.588, 0.273, 3.436], [4.982, 3.952, 3.436], [-0.624, 7.63, 3.437], [-1.566, 9.832, 3.786], [9.644, 2.478, 3.787], [4.039, 6.155, 3.787], [4.238, 0.622, 3.831], [-1.368, 4.301, 3.831], [4.898, 7.978, 3.832], [0.721, 3.875, 4.045], [6.986, 7.552, 4.046], [6.326, 0.195, 4.047], [3.796, 2.488, 4.232], [4.457, 9.844, 4.234], [-1.809, 6.166, 4.234], [2.743, 4.551, 4.499], [8.348, 0.873, 4.5], [-2.862, 8.229, 4.502], [1.144, 7.705, 4.713], [6.749, 4.027, 4.713], [0.484, 0.349, 4.714], [1.806, 2.053, 4.871], [8.072, 5.729, 4.874], [2.467, 9.407, 4.875], [5.873, 2.157, 4.941], [0.267, 5.835, 4.941], [6.533, 9.512, 4.942], [-0.677, 2.062, 5.205], [5.588, 5.74, 5.205], [-0.017, 9.419, 5.206], [8.494, 3.226, 5.455], [2.889, 6.904, 5.455], [-2.716, 10.583, 5.456], [4.469, 10.261, 6.17], [3.808, 2.905, 6.169], [-1.797, 6.584, 6.17], [6.596, 0.2, 6.484], [0.991, 3.877, 6.484], [7.257, 7.554, 6.485], [0.873, 7.608, 6.806], [0.213, 0.253, 6.807], [6.478, 3.93, 6.806], [5.502, 1.972, 7.085], [6.162, 9.327, 7.086], [-0.103, 5.65, 7.085], [4.214, 0.418, 7.277], [4.874, 7.773, 7.277], [-1.392, 4.096, 7.277], [0.363, 9.666, 7.291], [5.968, 5.988, 7.291], [-0.297, 2.311, 7.291], [-2.677, 10.824, 7.507], [2.928, 7.146, 7.507], [8.533, 3.468, 7.507], [-1.582, 9.04, 7.524], [9.629, 1.684, 7.524], [4.023, 5.362, 7.523], [8.345, 0.133, 7.71], [2.74, 3.81, 7.71], [-2.865, 7.488, 7.71], [2.419, 9.207, 7.982], [1.759, 1.852, 7.982], [8.024, 5.529, 7.982], [7.246, 1.907, 8.312], [-3.964, 9.262, 8.313], [1.641, 5.584, 8.313], [4.438, 2.87, 8.631], [5.097, 10.225, 8.632], [-1.168, 6.548, 8.632], [0.395, 9.901, 9.341], [-0.265, 2.545, 9.34], [6.0, 6.222, 9.34], [2.647, 0.048, 9.597], [8.912, 3.725, 9.597], [3.307, 7.403, 9.597], [3.025, 10.978, 9.847], [2.365, 3.623, 9.846], [-3.241, 7.301, 9.846], [0.177, 0.048, 9.953], [6.442, 3.725, 9.953], [0.837, 7.403, 9.952], [2.148, 9.115, 10.067], [7.753, 5.437, 10.066], [1.488, 1.76, 10.067], [5.505, 1.213, 10.33], [6.165, 8.568, 10.329], [-0.101, 4.891, 10.329], [4.446, 3.282, 10.566], [5.106, 10.638, 10.567], [-1.159, 6.96, 10.567], [-3.688, 9.247, 10.772], [7.522, 1.892, 10.773], [1.917, 5.57, 10.771], [9.608, 1.47, 10.954], [4.003, 5.148, 10.953], [-1.603, 8.826, 10.953], [-1.416, 3.291, 11.014], [4.85, 6.969, 11.014], [-0.756, 10.647, 11.014], [3.248, 1.825, 11.345], [-2.357, 5.503, 11.345], [3.908, 9.18, 11.345], [1.006, 9.496, 11.666], [0.347, 2.141, 11.666], [6.611, 5.818, 11.666], [-2.889, 10.723, 11.902], [8.322, 3.368, 11.902], [2.716, 7.045, 11.901], [5.754, 2.876, 12.011], [6.415, 10.23, 12.011], [0.149, 6.554, 12.01], [7.364, 0.771, 12.271], [8.024, 8.124, 12.269], [1.759, 4.448, 12.268], [5.161, 7.492, 12.792], [-1.102, 3.815, 12.791], [4.501, 0.137, 12.792]], "held_atoms": [0, 1, 2, 3, 4, 5, 6, 7, 8, 9, 10, 11, 12, 13, 14, 15, 16, 17, 18, 19, 20, 21, 22, 23, 24, 25, 26, 27, 28, 29, 30, 31, 32, 33, 34, 35, 36, 37, 38, 39, 40, 41, 42, 43, 44, 45, 46, 47], "kicked_atoms": [129], "direction_of_the_kick": [0.223, 0.359, 0.906], "moves_of_over_0.2_Å_by_the_end_of_the_trial_at_8.179_eV": {"F 119": [-0.08, 0.2, 0.12], "F 122": [0.18, -0.05, 0.1], "F 129": [0.79, 1.38, 2.99]}}, "run_times": ["r²SCAN relaxation in VASP (132 atoms): 915 s on 32 vCPUs (AMD EPYC).", "single point in VASP (r²SCAN), 8 runs (131 to 132 atoms): 212 to 1,771 s each on 32 vCPUs (AMD EPYC, Intel Xeon).", "single points of a free atom or molecule in VASP, in several spin states (r²SCAN) (1 atoms): 45 s on 16 vCPUs (AMD EPYC).", "a leg of a r²SCAN trajectory in VASP, 11 runs (132 atoms): 1,446 to 6,789 s each on 32 vCPUs (AMD EPYC, Intel Xeon).", "single points in VASP (r²SCAN, r²SCAN+rVV10, PBEsol, RPBE), 2 runs (131 to 132 atoms): 436 to 1,367 s each on 32 vCPUs (AMD EPYC).", "single points of a free atom or molecule in VASP, in several spin states (r²SCAN, r²SCAN+rVV10, PBEsol, RPBE) (1 atoms): 59 s on 16 vCPUs (AMD EPYC).", "r²SCAN single point in VASP, with Bader's charges by critic2 (132 atoms): 245 s on 32 vCPUs (AMD EPYC).", "single points in VASP (r²SCAN, HSE06), 2 runs (131 to 132 atoms): 1,082 to 4,137 s each on 32 vCPUs (AMD EPYC, Intel Xeon).", "single points of a free atom or molecule in VASP, in several spin states (r²SCAN, HSE06) (1 atoms): 47 s on 16 vCPUs (AMD EPYC)."]}